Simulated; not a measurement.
{"formula": "Lu6Ge4O17", "space_group": "P2/c", "property": "point defect", "of": {"defect": "interstitial Ge"}, "method": {"name": "r²SCAN supercell at one k-point, searched from several starting structures in PBEsol, corrected for its size, and set against HSE06's band edges", "program": "VASP 6.6.1, with our DFT code for the band edges and the permittivity, and pydefect 0.10.1 for the correction", "known_error": "This sort of defect wasn't checked systematically, but donors' levels deeper than 0.1 eV were 0.4 eV from measured ones on average, and anion vacancies' 0.6 eV; formation energies were 0.5 eV off for Schottky and Frenkel pairs, nearly all in halides, and a like calculation of neutral oxygen vacancies was 0.8 eV off."}, "notes": ["Charges from +4 to −2 were calculated, in a supercell of 108 atoms whose images lie 12.0 Å apart. There, at one mean-value k-point, away from Γ, VASP relaxed 26 defect structures with PBEsol, and then, with r²SCAN, the best at each charge that the defect held. A relaxation stops, often at its first step in the second functional, once it is predicted to gain under 4 meV more in the first or 8 meV in the second, and that gain is counted. One that runs out of steps may have up to 50 meV left. The size correction (after Kumagai and Oba) uses a static permittivity of 9.1 to 12.0 by axis.", "Each charge's spin was chosen at a k-point that splits degenerate levels, and in PBEsol unless another came close there, so a higher one may be the true one. Only its likeliest places were calculated, so a lower one may have been missed. Only the nearest neighbours are listed, so longer bonds may be left out.", "The remaining notes are on the crystal's structure and ground state.", "The gap in r²SCAN is typically 20 to 30% too narrow, by our tests."], "caution": "Some of these results are doubtful; see the notes after them.", "values": {"stable_charges": null, "transition_levels": null, "formation_energy_with_fermi_level_at_valence_band_top_eV": null, "formation_energy_with_fermi_level_in_mid_gap_eV": null}, "structure": {"cell": {"a": 10.89, "b": 6.868, "c": 10.528, "beta": 111.58}, "sites": [["Lu", "4g", 0.073, 0.1617, 0.4266], ["Lu", "4g", 0.3304, 0.4053, 0.6946], ["Lu", "4g", 0.4515, 0.2533, 0.0256], ["Ge", "4g", 0.117, 0.3613, 0.8967], ["Ge", "4g", 0.2764, 0.0761, 0.229], ["O", "2e", 0, 0.5296, 0.25], ["O", "4g", 0.0549, 0.1558, 0.9488], ["O", "4g", 0.1286, 0.1426, 0.2482], ["O", "4g", 0.1461, 0.4477, 0.5128], ["O", "4g", 0.2573, 0.1122, 0.6119], ["O", "4g", 0.2597, 0.3239, 0.8623], ["O", "4g", 0.344, 0.2764, 0.1722], ["O", "4g", 0.4005, 0.0222, 0.3872], ["O", "4g", 0.4855, 0.4229, 0.6126]], "relaxed_in": "r²SCAN", "starting_structure": "a measured one from the Crystallography Open Database"}, "ground_state": {"method": "r²SCAN", "program": "our DFT code", "energy_above_hull_meV_per_atom": 14, "magnetic_order": "none"}, "notes_on_the_results": {"notes": ["The band edges are HSE06's, by our DFT code, 5.4 eV apart. Aligned by the mean electrostatic potential, HSE06's valence-band top lies 0.88 eV below r²SCAN's, and its conduction-band bottom 0.36 eV above r²SCAN's, whose gap is 4.14 eV with the supercell's settings. Unless it is said below, a deep level stays put while those edges move, so its depth changes by that edge's shift.", "The defect's levels aren't settled, since r²SCAN puts Lu's 4f levels so high that they make much of the valence-band top, and would take a hole that belongs elsewhere.", "What follows is what came out all the same, and none of it is settled. As the Fermi level rises through the gap, the defect's charge goes from +4 to +2, then 0, then −2. (+4/+2) lies 1.59 eV above the valence-band top and 3.79 eV below the conduction-band bottom. It takes more than one electron at once, but there the charge +3 lies 0.00 eV higher, so near that a negative U isn't shown. (+2/0) lies 3.67 eV above the valence-band top and 1.71 eV below the conduction-band bottom. It takes more than one electron at once (negative U), and there the charge +1 lies 0.12 eV higher. (0/−2) lies 4.53 eV above the valence-band top and 0.84 eV below the conduction-band bottom. It takes more than one electron at once (negative U), and there the charge −1 lies 0.19 eV higher.", "At a charge of +2, it has 3 O at 1.86 to 2.04 Å. At a charge of +4, it has 4 O at 1.76 to 1.80 Å. At a charge of 0, it has 2 O at 2.04 to 2.09 Å, and one O atom has moved 0.7 Å away from it. At a charge of −2, it has 1 O at 2.13 Å and 1 Ge at 2.47 Å, and 2 O atoms have moved 0.7 to 0.9 Å away from it.", "Formation energy, not settled: 2.45 eV with the Fermi level in mid-gap (−6.10 eV at the valence-band top and 2.72 eV at the conduction-band bottom), under the conditions of growth that favour the defect most, with a chemical potential, counted from the element at 0 K, of 0.00 eV for Ge, in equilibrium with elemental Ge. Under the conditions that favour it least, it costs 3.75 eV more. Where the energy is below zero, the defect would form until it had moved the Fermi level. These energies put the crystal 14 meV per atom above its competing phases of other formulas, which is within the functional's error, so it is taken as level with them, which narrows the chemical potentials' range or fixes them.", "At a charge of 0 the defect can capture a hole from the valence-band top, which frees 3.55 eV. Its luminescence isn't settled, since its levels aren't, so these numbers are only for information. The atoms then move, by 3.7 amu^½ Å in mass-weighted distance, and give 1.14 eV to phonons, so the emission peaks at 2.40 eV. Of that relaxation, 0.33 eV is the correction for the cell's size, mostly for the ions' polarisation beyond it. The motion and its forces are only those within the cell. By the forces that set off that motion, the phonons' mean energy is 49 meV, and so the Huang–Rhys factor is 23. That makes the band 0.56 eV wide at half its height in the cold, and 0.65 eV at 300 K. The two states' parabolas cross 1.3 eV up, which is the classical barrier to capture without light. Any error in HSE06's gap passes into these energies. This capture is at the level (+1/0), 3.55 eV above the valence-band top and 1.83 eV below the conduction-band bottom. That isn't among the levels above, since the state at a charge of +1 misses being stable by 0.12 eV where it comes nearest. In that state, with one unpaired electron and 47% of the atoms' spin on one Ge, it has 2 O at 1.94 to 2.06 Å.", "At a charge of −2 at least one starting structure didn't settle, or rearranged the whole cell, and is left out."]}, "run_times": {"this_property": ["Our DFT code, r²SCAN single point (54 atoms, 18 k-points): 12 s on 16 vCPUs (AMD EPYC).", "Our DFT code, HSE06 single point with band energies (54 atoms, 12 k-points, bands at 2 k-points): 5.2 min on 32 vCPUs (AMD EPYC).", "Our DFT code, r²SCAN single point with band energies (54 atoms, 45 k-points, bands at 4 k-points): 24 s on 16 vCPUs (AMD EPYC).", "Our DFT code, r²SCAN DFPT Γ-point phonons, permittivity and Born charges with their ground state (54 atoms, 18 k-points, further k-points of its own for the field's response): 8.8 min on 16 vCPUs (AMD EPYC).", "pydefect, finite-size charge corrections, 30 runs: 2 to 4 s each on 4 vCPUs, summing to 84 s.", "Its runs, timed or not, include those on the perfect crystal, and any on an element, but not those behind its hull of competing phases."]}}